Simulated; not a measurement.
{"formula": "Nd10S19", "space_group": "P4_2/n", "property": "point defect", "of": {"defect": "interstitial H"}, "method": {"name": "r²SCAN supercell at one k-point, searched from several starting structures in PBEsol, corrected for its size, and set against HSE06's band edges", "program": "VASP 6.6.1, with our DFT code for the band edges and the permittivity, and pydefect 0.10.1 for the correction", "known_error": "Hydrogen's levels were 0.07 eV from measured ones on average in eight semiconductors; formation energies were 0.5 eV off for Schottky and Frenkel pairs, nearly all in halides, and a like calculation of neutral oxygen vacancies was 0.8 eV off."}, "notes": ["Charges from +1 to −1 were calculated, in a supercell of 116 atoms whose images lie 12.7 Å apart. There, at one mean-value k-point, away from Γ, VASP relaxed twelve defect structures with PBEsol, and then, with r²SCAN, the best at each charge that the defect held. A relaxation stops, often at its first step in the second functional, once it is predicted to gain under 4 meV more in the first or 8 meV in the second, and that gain is counted. One that runs out of steps may have up to 50 meV left. The size correction (after Kumagai and Oba) uses a static permittivity of 15.8 to 18.9 by axis.", "Aligned by the mean electrostatic potential, HSE06's valence-band top lies 0.39 eV below r²SCAN's, and its conduction-band bottom 0.06 eV above r²SCAN's, whose gap is 0.75 eV with the supercell's settings. The 4f electrons of Nd are held in the core, so any band edge, level or trapping that they would bring is left out. Unless it is said below, a deep level stays put while those edges move, so its depth changes by that edge's shift.", "H₂ is taken as no richer than at 1000 K and 1 bar, and all else is at 0 K. Steam and hydrogen's other gaseous compounds are counted only as solids at 0 K, so in a crystal that hydrogen reduces easily the true formation energy is higher.", "The remaining notes are on the crystal's structure and ground state.", "Nd is calculated as trivalent, with its 4f electrons held in the core, so their moment and levels are left out. Its PAW file is pslibrary's, regenerated with an added f projector that was set by agreement with VASP."], "caution": "Some of these results are doubtful; see the notes after them.", "values": {"host_band_gap_eV": 1.19, "stable_charges": [1, -1], "further_charges_may_be_stable": true, "transition_levels": [{"charges": "+1/-1", "above_valence_band_eV": 1.13, "below_conduction_band_eV": 0.06}], "formation_energy_with_fermi_level_at_valence_band_top_eV": {"+1": 0.53, "-1": 2.79}, "formation_energy_with_fermi_level_in_mid_gap_eV": 1.12, "growth_for_these_energies": {"favours_the_defect": "most", "chemical_potentials_from_elements_at_0_K_eV": {"H": -0.71}, "in_equilibrium_with": ["H₂ gas at 1000 K and 1 bar"]}}, "structure": {"origin_choice": 2, "cell": {"a": 8.967, "c": 16.221}, "sites": [["Nd", "4e", 0.75, 0.25, 0.1142], ["Nd", "8g", 0.0408, 0.1517, 0.3774], ["Nd", "8g", 0.0557, 0.1455, 0.8973], ["S", "2a", 0.25, 0.25, 0.25], ["S", "4e", 0.75, 0.25, 0.4342], ["S", "8g", 0.0298, 0.6978, 0.2509], ["S", "8g", 0.049, 0.1517, 0.0737], ["S", "8g", 0.0532, 0.1482, 0.5619], ["S", "8g", 0.0779, 0.612, 0.7501]], "relaxed_in": "r²SCAN", "starting_structure": "a calculated one from the Materials Project"}, "ground_state": {"method": "r²SCAN", "program": "our DFT code", "energy_above_hull_meV_per_atom": 0, "magnetic_order_without_4f_moments": "none"}, "notes_on_the_results": {"notes": ["The level (+1/−1) takes more than one electron at once, but there the charge 0 lies 0.04 eV higher by a hydrogen-like estimate, so near that a negative U isn't shown.", "At a charge of +1, it has 1 S at 1.44 Å. At a charge of −1, it has 2 Nd at 2.08 to 2.12 Å.", "The level (+1/−1) lies so near the conduction-band bottom that the charge −1 may not be stable. Only its likeliest places were calculated, so a lower one may have been missed. Only the nearest neighbours are listed, so longer bonds may be left out.", "The remaining notes are on the crystal's structure and ground state.", "At its size, the gap in r²SCAN is typically 20 to 40% too narrow, by our tests, and can be under half the real one."]}, "run_times": {"this_property": ["Our DFT code, r²SCAN single point (58 atoms, 8 k-points): 35 s on 4 vCPUs (AMD EPYC).", "Our DFT code, HSE06 single point (58 atoms, 4 k-points): 3.5 min on 32 vCPUs (AMD EPYC).", "Our DFT code, r²SCAN single point with band energies (58 atoms, 18 k-points, bands at 4 k-points): 19 s on 16 vCPUs (AMD EPYC).", "Our DFT code, r²SCAN DFPT Γ-point phonons, permittivity and Born charges with their ground state (58 atoms, 36 k-points, 144-point k-mesh for the field's response in a reduced basis): 18 min on one H100 GPU.", "pydefect, finite-size charge corrections, 12 runs: 2 to 3 s each on 4 vCPUs (AMD EPYC), summing to 25 s.", "Its runs, timed or not, include those on the perfect crystal, and any on an element, but not those behind its hull of competing phases."]}}